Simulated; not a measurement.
{"formula": "FeCoNi4", "space_group": "P2_1/m", "property": "relaxed structure and formation energy", "method": {"name": "r²SCAN", "program": "dft", "known_error": "On magnetic metals in our tests, it missed measured formation enthalpies by 0.08 eV per atom and volumes by 2% on average. Its competing phases and elements may have used any of our builds. Put on one zero, their energies agreed within 0.13 meV per atom in nine of ten, but about one magnetic run in fifty ended in another state."}, "notes": ["A learned potential took the relaxation's first steps, and DFT finished it. No distortion of lower symmetry was looked for, except any that an order of spins or orbitals brings, so the crystal may be unstable against one.", "The hull is built from a list of measured and predicted phases of these elements, in the same method. Most of those were relaxed by a learned potential and then loosely by DFT, which in a few left the potential's cell as it was.", "In our tests the cohesive energies of 22 transition metals missed by 0.4 eV per atom on average, and a compound carries its elements' errors in proportion.", "The states at the Fermi level are averaged over about 0.1 eV.", "A label such as Ni1 counts that element's sites, in the structure's order.", "The formation energy is relative to ferromagnetic bcc Fe, ferromagnetic fcc Co (lower in r²SCAN than its usual form) and ferromagnetic fcc Ni.", "Our list of phases has no other structure of this formula, so none was compared.", "r²SCAN puts the magnetic metals Cr, Fe and Co too low in energy beside many of their compounds, so one that has been made can seem unstable, most of all where that element is among its competing phases. In our tests, the formation energies of CoSb, Co₂P, Zr₂Co, HfCo₂, FeGe, FeSi and Cr₃Si lay about 0.1 to 0.2 eV per atom above measured ones, but those of Pt's alloys with Cr or Fe (CrPt₃, FePt, FePt₃ and Fe₃Pt) lay about as far below.", "r²SCAN can give a metal moments that are too large, or that the real one lacks, and can choose the wrong order."], "structure": {"cell": {"a": 4.303, "b": 4.939, "c": 6.075, "beta": 90.17}, "sites": [["Fe", "2e", 0.1675, 0.25, 0.6663], ["Co", "2a", 0, 0, 0], ["Ni", "2e", 0.504, 0.25, 0.004], ["Ni", "2e", 0.8312, 0.25, 0.3384], ["Ni", "4f", 0.3326, 0.0028, 0.33]], "relaxed_in": "r²SCAN", "before_relaxation": {"source": "a calculated one from the Alexandria database", "space_group": "P2_1/m", "cell": {"a": 4.332, "b": 4.994, "c": 6.106, "beta": 90.13}, "sites": [["Fe", "2e", 0.1671, 0.25, 0.6659], ["Co", "2a", 0, 0, 0], ["Ni", "2e", 0.5003, 0.25, 0.001], ["Ni", "2e", 0.8322, 0.25, 0.3355], ["Ni", "4f", 0.3321, 0.0006, 0.3313]]}}, "values": {"formation_energy_eV_per_atom": -0.048, "energy_above_hull_meV_per_atom": 47, "cohesive_energy_eV_per_atom": 4.71, "band_gap_eV": 0.0, "states_at_fermi_level_per_eV_per_atom": 0.99, "unenhanced_sommerfeld_coefficient_mJ_per_K2_per_mol_of_atoms": 2.34, "density_g_per_cm3": 8.99, "volume_Å3_per_atom": 10.76, "magnetic_order": "ferromagnetic", "kind_of_order_is_decided_in_this_method": true, "net_moment_μB_per_formula_unit": 7.54, "dimensions_of_bonding": 3, "is_polar": false, "nearest_neighbours_Å": {"Ni–Ni": 2.44, "Co–Ni": 2.46, "Fe–Ni": 2.46}, "neighbours": {"Fe": "10 Ni at 2.46 to 2.51 Å and 2 Co at 2.48 Å [cuboctahedron]", "Co": "8 Ni at 2.46 to 2.51 Å, 2 Co at 2.47 Å and 2 Fe at 2.48 Å [cuboctahedron]", "Ni1": "7 Ni (2 at 2.44, 3 at 2.47 and 2 at 2.49 Å), 4 Co (2 at 2.47 and 2 at 2.50 Å) and 1 Fe at 2.51 Å [cuboctahedron]", "Ni2": "3 Fe (1 at 2.46 and 2 at 2.47 Å), 7 Ni (5 at 2.47 and 2 at 2.48 Å) and 2 Co at 2.51 Å [cuboctahedron]", "Ni3": "8 Ni at 2.44 to 2.51 Å, 1 Co at 2.46 Å and 3 Fe at 2.49 Å [cuboctahedron]"}, "shortest_distances_of_other_pairs_Å": {"Fe–Fe": 3.5}, "lowest_mixture_of_other_formulas": [{"formula": "FeNi3", "space_group": "Pm-3m", "share_of_atoms": 0.667, "formation_energy_eV_per_atom": -0.13, "structure_is_from": "the Materials Project"}, {"formula": "CoNi", "space_group": "Pmma", "share_of_atoms": 0.333, "formation_energy_eV_per_atom": -0.024, "structure_is_from": "our own calculations"}], "energy_above_that_mixture_meV_per_atom": 47}, "notes_on_the_results": {"notes": ["The relaxed crystal is itself among the listed phases, one from Alexandria."]}, "run_times": {"relaxation_and_ground_state": ["The learned potential PET-OMat, first guess at the structure, which DFT may not use (12 atoms): 11 s on 4 vCPUs (AMD EPYC).", "r²SCAN single point, 2 runs (12 atoms): 18 s (336 k-points, light settings) and 25 s (72 k-points, spin-polarised) on 4 vCPUs (AMD EPYC).", "r²SCAN single point, 19 runs (spin-polarised): from 9 s (12 atoms, 384 k-points, light settings) to 2.0 min (24 atoms, 180 k-points, light settings) on 16 vCPUs, summing to 13 min.", "r²SCAN relaxation, 4 runs (spin-polarised): from 27 s (12 atoms, 280 k-points, 6 steps) to 2.8 min (48 atoms, 80 k-points, 5 steps) on 16 vCPUs, summing to 6.1 min.", "r²SCAN single point with band energies, 2 runs (12 atoms, 640 k-points, bands at 237 k-points, spin-polarised): 36 to 43 s each on 16 vCPUs (AMD EPYC).", "Together these used 5.6 vCPU-hours."]}}